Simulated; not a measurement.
{"formula": "Li2AcInS4", "space_group": "I-42m", "property": "refractive index and optical absorption", "method": {"name": "r²SCAN by independent particles, moved to HSE06's gap, without excitons, local fields, phonons or spin–orbit coupling", "program": "dft", "known_error": "In our tests on 54 crystals with direct gaps over 1.2 eV, it missed the refractive index measured below the gap by 3% on average, while Abbe numbers were about a quarter too high, and absorption near the edge was often only half the measured."}, "notes": ["The onsets share the error of HSE06's gap. In our tests on 150 semiconductors to which it gave 1 to 4 eV, HSE06 missed the measured gap by 0.3 eV on average, and was up to about 1 eV too narrow in ionic ones.", "Coordinates of k are in the reciprocal axes of the conventional cell.", "The remaining notes are on the crystal's structure and ground state.", "The gap in r²SCAN is typically 20 to 30% too narrow, by our tests."], "caution": "Some of these results are doubtful; see the notes after them.", "structure": {"cell": {"a": 6.748, "c": 7.817}, "sites": [["Li", "4d", 0, 0.5, 0.25], ["In", "2a", 0, 0, 0], ["Ac", "2b", 0, 0, 0.5], ["S", "8i", 0.2117, 0.2117, 0.1793]], "relaxed_in": "r²SCAN", "starting_structure": "a calculated one from the Alexandria database"}, "values": {"refractive_index_at_long_wavelengths": 2.29, "electronic_permittivity": 5.26, "refractive_index_at_589_nm": 2.4, "refractive_index_at_589_nm_by_polarisation": {"across c": 2.41, "along c": 2.37}, "birefringence_at_long_wavelengths": 0.026, "birefringence_at_589_nm": 0.039, "abbe_number": 17, "onset_of_direct_absorption_at_1_per_μm_eV": 3.92, "onset_above_band_gap_eV": 0.46, "onset_of_direct_absorption_at_10_per_μm_eV": 4.07, "direct_absorption_at_589_nm_per_μm": 0, "efficiency_of_an_ideal_solar_cell_0.5_μm_thick_by_direct_absorption_percent": 0.1}, "ground_state": {"method": "r²SCAN", "program": "dft", "energy_above_hull_meV_per_atom": 23, "magnetic_order": "none"}, "notes_on_the_results": {"notes": ["Every transition is moved up by 0.52 eV, which makes the least direct gap 3.91 eV, as in HSE06. The band gap in HSE06 is 3.46 eV, and without phonons nothing is absorbed between the two.", "The transition across r²SCAN's least direct gap, at a point near k = (0.33, 0, 0), is weak: its Kane energy 2|p|²/m is 0.95 eV, as a mean over polarisations (1.3 across c and 0.18 along c). The first transition at that point whose mean Kane energy is 1 eV or more lies 0.22 eV higher.", "The polarisations' onsets lie close together: their spread, from where one reaches 1 per μm to where all do, is 0.06 eV.", "Up to 11 eV, the mean ε₂, smoothed by 0.1 eV, has peaks of 8.0 at 5.2 eV and 10 at 6.8 eV.", "Spin–orbit coupling, which is left out, narrows the least direct gap by 0.07 eV, and may move the onsets by as much."]}, "run_times": {"this_property": ["HSE06 single point with band energies (8 atoms, 75 k-points, bands at 3 k-points): 11 s on 16 vCPUs (AMD EPYC).", "r²SCAN single point with independent-particle optics, 2 runs (8 atoms, 5×5×5 k-mesh): 20 s (1 k-point for the optics, 28 empty bands) and 1.8 min (46 empty bands, k·p interpolation between the k-points) on 4 vCPUs (Intel Xeon).", "Together these used 11 vCPU-minutes."]}}